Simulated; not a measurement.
{"step": "Cu(CF2C(O)CHC(CF3)O)(hfac)* → Cu(hfac)* + CF2C(O)CHC(CF3)O*", "abbreviations": {"hfac": "hexafluoroacetylacetonate, C5HO2F6"}, "face": "η₂-CuAl(001)", "about": "Part of a network of reactions for the thermal atomic layer deposition of CuAl on itself. The slab was cut from the crystal at rev-vdW-DF2's lattice (a = 12.064, b = 4.085, c = 6.914 Å), and is 11.3 Å thick, with its lowest 70% of atoms held and Al and Cu outermost. That cell is monoclinic, with β = 124.9°. In rev-vdW-DF2 it had the lowest surface energy of 43 endings of 6 low-index faces that aren't polar, each in its smallest cell, at chemical potentials midway between those of the film's equilibria with its two neighbouring solids. In rev-vdW-DF2's tests of this slab with Cl, CO and an adatom, a finer k-mesh than the energies' moved an energy of adsorption by up to 0.02 eV (1.6%), a wider cell (where the site was the same) by 0.01 eV (1.1%), and more held layers by 0.05 eV (3.6%), where the percentages are of those energies' mean size. The film is taken to be this form of the crystal, though it may grow in another, or be amorphous.", "method": "Plane-wave PAW DFT in our DFT code. rev-vdW-DF2 made the structures and vibrations, from starts that learned potentials proposed, and r²SCAN+rVV10, optB88-vdW and RPBE are single points on those structures. optB88-vdW is close kin to rev-vdW-DF2, so their agreement shows little, and RPBE has no dispersion, so it binds large fragments too weakly. A star marks what is adsorbed. Each fragment is alone in its cell on a clean face, where a film that grows is crowded and rough. Energies are electronic, with no zero-point energy unless they say so. The slab is Al72Cu66, with its lowest 96 atoms held, in a cell of 1.48 nm² by 32.5 Å, with a dipole correction. Its k-mesh is 2×2 shifted for structures and 3×3 shifted for energies, which are extrapolated from a Gaussian smearing of 0.2 eV. Each energy had a search for lower electronic states. rev-vdW-DF2's also tested for a magnet, and the other methods have spin only where it found one. Wavenumbers are with the slab held still, so by the reduced mass the stretch of a bond to one of its atoms is too low, by up to about half where that atom is much the lighter. Reactants and products are each at their lowest found, and apart, from runs that aren't among those timed here. Atoms count as bonded within 1.22 times the sum of their covalent radii plus 0.1 Å, and hollows of different stacking aren't told apart.", "search": "The learned potential PET-MAD began 32 scans, and refined the lowest, which it also tried at 24 other places. Another learned potential climbed from 32 copies of the lowest tops. A second search began from a low pose of Cu(CF2C(O)CHC(CF3)O)(hfac)* that DFT had relaxed. DFT tried 3 of the lowest paths, and a lower one may exist. Moves between sites and conformers are taken to be faster than the step. One calculator jumped between all these structures, which is the likely cause of any warning on its trajectory's energy.", "known_errors": ["Against 15 barriers of small molecules on Ru, Rh, Ir and NiAl, derived from measurements (three are those of functionals that match molecular beams, one of them RPBE), the mean absolute error was 0.41 eV (46% of the mean size) in rev-vdW-DF2, 0.50 (55%) in r²SCAN+rVV10, 0.35 (39%) in optB88-vdW and 0.16 (18%) in RPBE. On average rev-vdW-DF2 put the 7 from the gas 0.56 eV (77%) too low, the 5 splittings on the surface 0.29 eV (31%) too low and the 3 recombinations 0.28 eV (22%) too high. In rev-vdW-DF2, 29 differences between them of over 0.2 eV (0.87 on average) were 58% off, and 86% had the right sign. So rev-vdW-DF2 missed our pass mark (0.2 eV and 25%, with differences under 50% off and 85% right in sign). RPBE met it. Trends between faces are barely tested. No measured case had a halogen, a precursor or a large ligand, or was on Mo or a silicide.", "In all 26 whole reactions that were checked against tabulated enthalpies (of metal halides, carbonyls and RuO₄), all four methods put the way from the gaseous precursor to the film too far uphill, by a mean 1.6 to 1.9 eV a molecule (47% to 57% of the mean size). Their spread doesn't show this error, and how it's shared among the steps is unknown.", "A random 162 steps were searched again on PET-MAD alone, about three times as hard and from another seed. In rev-vdW-DF2 its top was over 0.1 eV lower (about 14% of a typical barrier) in 24, and that much higher in 11. Only 10 of the lower ones were converged saddles that lead to the products, and those were at most 0.5 eV lower.", "As a test of the program alone, VASP made r²SCAN+rVV10 single points on the same structures for 1099 steps of smaller fragments without spin. Its barriers differed from our DFT code's by a mean 0.004 eV (0.6% of their mean size), and by at most 0.03."], "outcome": "The top is a saddle that was converged on DFT's forces, with a negative curvature along its mode. DFT relaxations from its two sides gave the structures before and after it. Those could stop at 0.05 eV/Å, so either may be a shelf and no true minimum.", "top_above_the_reactants_eV": {"rev-vdW-DF2": 0.16, "r²SCAN+rVV10": 0.19, "optB88-vdW": 0.15, "RPBE": 0.1, "range": "0.09 eV, 60% of their mean size (0.04 eV without RPBE)"}, "reaction_energy_eV": {"rev-vdW-DF2": -1.1, "r²SCAN+rVV10": -0.96, "optB88-vdW": -1.09, "RPBE": -1.02, "range": "0.14 eV, 13% of their mean size (0.14 eV without RPBE)", "signs": "agree"}, "rates": {"about": "By transition-state theory, at kT/h over the highest in free energy of the top and the two sides, with no tunnelling, diffusion or count of equivalent paths. Where two fragments meet, a constant is per site, and is to be multiplied by both coverages. The adsorbate's atoms vibrate harmonically on a rigid slab, with imaginary modes and those under 50 cm⁻¹ raised to that, which understates the entropy of what is loosely bound.", "°C": [200, 300, 400], "forward": {"rev-vdW-DF2_zero_point_change_to_the_top_eV": 0.0, "rev-vdW-DF2_prefactor_over_the_top_at_300_°C_per_s": "4.0e+12", "log10_rate_constant_per_s": {"rev-vdW-DF2": [10.8, 11.1, 11.4], "r²SCAN+rVV10": [10.5, 10.9, 11.2], "optB88-vdW": [10.9, 11.2, 11.4], "RPBE": [11.5, 11.7, 11.9], "range": [1.0, 0.8, 0.7], "range_without_RPBE": [0.4, 0.3, 0.2]}}, "backward": {"rev-vdW-DF2_zero_point_change_to_the_top_eV": -0.01, "rev-vdW-DF2_prefactor_over_the_top_at_300_°C_per_s": "4.3e+13", "log10_rate_constant_per_s": {"rev-vdW-DF2": [0.3, 2.7, 4.3], "r²SCAN+rVV10": [1.5, 3.7, 5.2], "optB88-vdW": [0.5, 2.8, 4.5], "RPBE": [1.9, 4.0, 5.4], "range": [1.6, 1.3, 1.1], "range_without_RPBE": [1.2, 1.0, 0.9]}}}, "in_rev-vdW-DF2": {"apart": {"Cu(CF2C(O)CHC(CF3)O)(hfac)*": "Cu to 2 Al and 2 Cu; O to 1 Al (×4)", "Cu(hfac)*": "Cu to 3 Al and 2 Cu; O to 1 Al (×2); C to 1 Al", "CF2C(O)CHC(CF3)O*": "O to 1 Al (×2); C to 1 Al"}, "along_the_path": {"before": {"eV_against_the_top_on_the_structures_mesh": -0.17, "parting_Cu1–C26_Å": 2.09, "bonded": "Cu to 2 Al and 2 Cu; O to 1 Al (×4)"}, "top": {"eV_against_the_top_on_the_structures_mesh": 0.0, "parting_Cu1–C26_Å": 2.85, "bonded": "Cu to 3 Al and 2 Cu; O to 1 Al (×4)"}, "after": {"eV_against_the_top_on_the_structures_mesh": -0.01, "parting_Cu1–C26_Å": 3.19, "bonded": "Cu to 3 Al and 2 Cu; O to 1 Al (×4)"}}, "at_the_top": {"bonds_to_the_slab_Å": {"Cu1–Cu(s)": [2.39, 2.57], "Cu1–Al(s)": [2.42, 2.64, 2.88], "O2–Al(s)": [1.82], "O7–Al(s)": [1.85], "O16–Al(s)": [1.78], "O21–Al(s)": [1.77]}, "own_bonds_Å": {"Cu1–O2": 2.18, "O2–C3": 1.33, "C3–C4": 1.39, "C4–C6": 1.38, "Cu1–O7": 2.07, "C6–O7": 1.35, "C6–C8": 1.5, "C8–F9": 1.37, "C8–F10": 1.36, "C8–F11": 1.35, "C3–C12": 1.5, "C12–F13": 1.36, "C12–F14": 1.35, "C12–F15": 1.39, "O16–C17": 1.34, "C17–C18": 1.44, "C18–C20": 1.37, "C20–O21": 1.32, "C20–C22": 1.53, "C22–F23": 1.35, "C22–F24": 1.39, "C22–F25": 1.35, "C17–C26": 1.38, "C26–F27": 1.34, "C26–F28": 1.34}, "bader_charge_e": -3.38, "bader_charges_e": {"Cu1": 0.04, "O2": -1.34, "C3": 0.62, "C4": 0.02, "C6": 0.57, "O7": -1.32, "C8": 1.72, "F9": -0.63, "F10": -0.62, "F11": -0.63, "C12": 1.7, "F13": -0.62, "F14": -0.63, "F15": -0.64, "O16": -1.33, "C17": 0.7, "C18": -0.02, "C20": 0.66, "O21": -1.36, "C22": 1.7, "F23": -0.63, "F24": -0.66, "F25": -0.63, "C26": 1.06, "F27": -0.64, "F28": -0.64}, "work_function_eV": {"clean": 4.1, "with_it": 4.93}, "d_band_centre_of_the_bonded_atoms_when_clean_eV": -3.66, "moment_of_the_cell_μB": 0.85, "largest_move_of_a_slab_atom_Å": 0.44, "wavenumbers_cm-1": "31i 20 26 32 35 36 41 42 49 64 68 75 82 93 100 106 122 144 149 162 169 192 204 226 232 242 266 275 297 306 316 328 331 333 352 380 409 448 454 460 465 485 495 528 555 560 587 591 601 617 620 633 652 682 700 780 788 826 843 896 906 960 962 1006 1037 1052 1063 1103 1106 1127 1142 1197 1199 1215 1261 1306 1309 1388 1399 1490 1533 1582 3114 3132", "structure_Å": "Cu1 0.00 0.00 1.26; O2 0.74 -1.96 1.86; C3 1.54 -2.15 2.91; C4 2.27 -1.14 3.53; H5 2.77 -1.38 4.46; C6 2.37 0.17 3.08; O7 1.86 0.62 1.91; C8 3.05 1.24 3.88; F9 4.09 1.80 3.18; F10 2.19 2.27 4.16; F11 3.55 0.79 5.05; C12 1.55 -3.56 3.43; F13 0.29 -4.06 3.54; F14 2.15 -3.67 4.63; F15 2.22 -4.41 2.57; O16 -4.01 0.33 1.97; C17 -3.13 -0.37 2.72; C18 -3.32 -1.77 3.02; H19 -2.58 -2.21 3.68; C20 -4.38 -2.55 2.67; O21 -5.42 -2.22 1.92; C22 -4.47 -3.95 3.26; F23 -5.74 -4.29 3.56; F24 -4.03 -4.91 2.35; F25 -3.71 -4.12 4.36; C26 -2.04 0.29 3.23; F27 -1.91 1.62 3.21; F28 -1.21 -0.26 4.14; Cu(s) 0.40 -0.14 -1.28; Al(s) 0.35 -2.36 0.13; Al(s) -1.13 1.58 -0.18; Cu(s) -1.73 -0.84 -0.16; Al(s) 2.60 0.67 0.22; Al(s) -3.84 0.63 0.23; Al(s) -5.96 -2.25 0.23"}}, "run_times": ["a search for a fragment's poses with the learned potential PET-MAD (166 atoms): 2,823 s on 16 vCPUs (AMD EPYC).", "a search for a step's saddles with the learned potential PET-MAD, 2 runs (166 atoms): 1,613 to 4,144 s each on 16 vCPUs (Intel Xeon).", "rev-vdW-DF2 search for a saddle and its ends in our DFT code, with the learned potential PET-MAD choosing the steps, 3 runs (166 atoms): 1,534 to 3,550 s each on 16 vCPUs (Intel Xeon).", "rev-vdW-DF2 relaxation of a slab in our DFT code (138 atoms): 83 s on 16 vCPUs (AMD EPYC).", "rev-vdW-DF2 single point on a slab in our DFT code, with a search for lower electronic states, 2 runs (138 atoms): 90 to 784 s each on 16 vCPUs (AMD EPYC).", "r²SCAN+rVV10 single point on a slab in our DFT code, with a search for lower electronic states (138 atoms): 339 s on 16 vCPUs (AMD EPYC).", "optB88-vdW single point on a slab in our DFT code, with a search for lower electronic states (138 atoms): 152 s on 16 vCPUs (AMD EPYC).", "RPBE single point on a slab in our DFT code, with a search for lower electronic states (138 atoms): 117 s on 16 vCPUs (AMD EPYC).", "searches for saddles and their ends with a learned potential, and not DFT (166 atoms): 36 s on one shared H100.", "rev-vdW-DF2 single point on a slab in our DFT code, with a search for lower electronic states (166 atoms): 1,129 s on 32 vCPUs (Intel Xeon).", "r²SCAN+rVV10 single point on a slab in our DFT code, with a search for lower electronic states (166 atoms): 1,340 s on 32 vCPUs (Intel Xeon).", "optB88-vdW single point on a slab in our DFT code, with a search for lower electronic states (166 atoms): 929 s on 32 vCPUs (Intel Xeon).", "RPBE single point on a slab in our DFT code, with a search for lower electronic states (166 atoms): 501 s on 32 vCPUs (Intel Xeon).", "rev-vdW-DF2 force constants of an adsorbate by finite differences in our DFT code, 5 runs (166 atoms): 1,941 to 8,516 s each on 16 vCPUs (AMD EPYC, Intel Xeon)."]}